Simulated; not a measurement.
{"formula": "La4Pd3Ag", "space_group": "Pmm2", "property": "electron–phonon coupling and superconductivity", "method": {"name": "Harmonic phonons and their coupling to the electrons by linear response in r²SCAN, without spin–orbit coupling, and then the isotropic Eliashberg equations, with an assumed μ* of 0.13, the conventional value (arXiv:cond-mat/9604124), which we take at the phonons' root mean square energy", "program": "dft", "known_error": "In our tests on 39 superconductors it gave 0.3 to 5.5 times the measured transition temperature, and typically 1.3 times, on 20 its λ was typically 1.5 times the value inferred from experiment, and a few metals that hardly superconduct, or don't, got transitions of up to 12 K."}, "notes": ["The mesh of phonons stands for a supercell 11 Å wide. The electrons' smearing of 0.4 eV, with which the phonons were calculated, can hide a weak charge-density wave. For the sums over the Fermi surface, the phonons and their coupling were interpolated onto a much denser mesh.", "Our own script gets the gap at 0 K, which is Δ and not 2Δ, from the isotropic transition by Mitrović's fit, the coherence length from that gap, and the penetration depth from λ and the plasma energy, as means over directions for a crystal without defects."], "caution": "Some of these results are doubtful; see the notes after them.", "values": {"electron_phonon_coupling_lambda": 0.55, "lambda_by_the_element_that_moves": {"La": 0.29, "Pd": 0.2, "Ag": 0.06}, "three_lowest_branches_share_of_lambda_percent": 32, "most_strongly_coupled_share_of_the_zone_that_gives_half_of_lambda_percent": 45, "superconducting_temperature_K": 0.86, "superconducting_temperature_at_other_mu_star_K": {"0.10": 1.4, "0.16": 0.49}, "superconducting_temperature_anisotropic_K": 0.92, "superconducting_temperature_by_mcmillans_formula_K": 0.98, "superconducting_temperature_by_allen_and_dynes_formula_K": 1.0, "superconducting_gap_meV": 0.13, "london_penetration_depth_nm": 58, "coherence_length_nm": 480, "sommerfeld_coefficient_with_phonon_enhancement_mJ_per_K2_per_mol_of_formula_units": 24, "states_of_both_spins_at_fermi_level_per_eV_per_atom": 0.81, "plasma_energy_eV": 4.2, "root_mean_square_fermi_speed_1e6_m_per_s": 0.47, "coupling_weighted_logarithmic_mean_phonon_energy_meV": 7.5, "coupling_weighted_root_mean_square_phonon_energy_meV": 9.0, "lambda_times_mean_square_phonon_energy_meV2": 44, "phonon_energy_below_which_half_of_lambda_lies_meV": 8.0, "highest_phonon_energy_meV": 16}, "structure": {"cell": {"a": 4.003, "b": 4.752, "c": 11.109}, "sites": [["La", "1a", 0, 0, 0], ["La", "1b", 0, 0.5, 0.2812], ["La", "1c", 0.5, 0, 0.5016], ["La", "1d", 0.5, 0.5, 0.7625], ["Pd", "1a", 0, 0, 0.7225], ["Pd", "1b", 0, 0.5, 0.5487], ["Pd", "1c", 0.5, 0, 0.2219], ["Ag", "1d", 0.5, 0.5, 0.0572]], "relaxed_in": "r²SCAN", "starting_structure": "a calculated one from the Alexandria database"}, "ground_state": {"method": "r²SCAN", "program": "dft", "energy_above_hull_meV_per_atom": 12, "magnetic_order": "none"}, "notes_on_the_results": {"notes": ["The anisotropic transition temperature is from equations that let the gap vary over the Fermi surface, and follow the density of states away from the Fermi level. At a quarter of that temperature, the middle 90% of the states at the Fermi level have gaps of 0.116 to 0.171 meV, a spread of 40% of their mean. With a transition under 1 K, that spread is unsure, and isn't among the values.", "With an eighth of the points on the mesh for the Fermi surface, λ comes out within 1%, and the transition within 0.1 K. The full mesh's density of states is within 3% of the converged one. The phonons' own mesh wasn't refined. The phonons were calculated directly at none of the wavevectors that would double the primitive cell, so an instability there could be missed."]}, "run_times": {"this_property": ["r²SCAN single point, 2 runs (8 atoms): 13 s (40 k-points) and 48 s (432 k-points) on 4 vCPUs (Intel Xeon).", "r²SCAN relaxation (8 atoms, 192 k-points, 6 steps): 22 s on 16 vCPUs (Intel Xeon).", "r²SCAN DFPT electron–phonon coupling with its ground state, Boltzmann resistivity and Eliashberg equations (8 atoms, 243 k-points, 9-point q-mesh, 4,608-point fine k- and q-mesh): 22 min on 60 vCPUs (Intel Xeon).", "Together these used 22 vCPU-hours."]}}